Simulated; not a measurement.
{"formula": "Mg3NiPd2", "space_group": "P-3m1", "property": "relaxed structure and formation energy", "method": {"name": "r²SCAN", "program": "dft", "known_error": "On magnetic metals in our tests, it missed measured formation enthalpies by 0.08 eV per atom and volumes by 2% on average. Its competing phases and elements may have used any of our builds. Put on one zero, their energies agreed within 0.13 meV per atom in nine of ten, but about one magnetic run in fifty ended in another state."}, "notes": ["A learned potential took the relaxation's first steps, and DFT finished it. No distortion of lower symmetry was looked for, except any that an order of spins or orbitals brings, so the crystal may be unstable against one.", "The hull is built from a list of measured and predicted phases of these elements, in the same method. Most of those were relaxed by a learned potential and then loosely by DFT, which in a few left the potential's cell as it was.", "In our tests the cohesive energies of 22 transition metals missed by 0.4 eV per atom on average, and a compound carries its elements' errors in proportion.", "The states at the Fermi level are averaged over about 0.1 eV.", "A label such as Mg1 counts that element's sites, in the structure's order.", "The formation energy is relative to hcp Mg, ferromagnetic fcc Ni and fcc Pd (ferromagnetic in r²SCAN, unlike the real metal; the moments lower that metal by about 10 meV per Pd atom).", "Our list of phases has no other structure of this formula, so none was compared."], "caution": "Some of these results are doubtful; see the notes after them.", "values": {"formation_energy_eV_per_atom": -0.492, "energy_above_hull_meV_per_atom": 40, "cohesive_energy_eV_per_atom": 3.49, "band_gap_eV": 0.0, "states_at_fermi_level_per_eV_per_atom": 0.45, "unenhanced_sommerfeld_coefficient_mJ_per_K2_per_mol_of_atoms": 1.06, "density_g_per_cm3": 6.32, "volume_Å3_per_atom": 15.08, "magnetic_order": "ferromagnetic", "kind_of_order_is_decided_in_this_method": false, "dimensions_of_bonding": 3, "is_polar": false, "nearest_neighbours_Å": {"Mg–Pd": 2.65, "Mg–Ni": 2.67}, "neighbours": {"Mg1": "5 Pd (1 at 2.65, 3 at 2.70 and 1 at 2.74 Å), 3 Ni at 2.69 Å and 6 Mg (3 at 3.10 and 3 at 3.12 Å)", "Mg2": "4 Ni (1 at 2.67 and 3 at 2.70 Å), 4 Pd (1 at 2.67 and 3 at 2.69 Å) and 6 Mg at 3.10 Å", "Mg3": "1 Ni at 2.67 Å, 7 Pd (3 at 2.69, 3 at 2.71 and 1 at 2.76 Å) and 6 Mg (3 at 3.12 and 3 at 3.15 Å)", "Ni": "8 Mg (2 at 2.67, 3 at 2.69 and 3 at 2.70 Å) and 6 Pd (3 at 3.10 and 3 at 3.11 Å)", "Pd1": "8 Mg (2 at 2.65 and 6 at 2.69 Å) and 6 Ni at 3.11 Å", "Pd2": "8 Mg (6 at 2.71 and 2 at 2.74 Å) and 6 Pd at 3.13 Å", "Pd3": "8 Mg at 2.67 to 2.76 Å, 3 Ni at 3.10 Å and 3 Pd at 3.13 Å"}, "lowest_mixture_of_other_formulas": [{"formula": "MgPd", "space_group": "Pm-3m", "share_of_atoms": 0.5, "formation_energy_eV_per_atom": -0.717, "structure_is_from": "the Materials Project"}, {"formula": "MgNi2", "space_group": "P6_3/mmc", "share_of_atoms": 0.25, "formation_energy_eV_per_atom": -0.167, "structure_is_from": "the Materials Project"}, {"formula": "Mg2Pd", "space_group": "Fd-3m", "share_of_atoms": 0.25, "formation_energy_eV_per_atom": -0.528, "structure_is_from": "the Materials Project"}], "energy_above_that_mixture_meV_per_atom": 40}, "structure": {"cell": {"a": 4.402, "c": 10.78}, "sites": [["Mg", "2c", 0, 0, 0.2461], ["Mg", "2d", "1/3", "2/3", 0.0822], ["Mg", "2d", "1/3", "2/3", 0.5866], ["Ni", "2d", "1/3", "2/3", 0.8342], ["Pd", "1a", 0, 0, 0], ["Pd", "1b", 0, 0, 0.5], ["Pd", "2d", "1/3", "2/3", 0.3303]], "relaxed_in": "r²SCAN", "before_relaxation": {"source": "a calculated one from the Alexandria database", "space_group": "P-3m1", "cell": {"a": 4.447, "c": 10.898}, "sites": [["Mg", "2c", 0, 0, 0.2464], ["Mg", "2d", "1/3", "2/3", 0.0824], ["Mg", "2d", "1/3", "2/3", 0.5867], ["Ni", "2d", "1/3", "2/3", 0.8342], ["Pd", "1a", 0, 0, 0], ["Pd", "1b", 0, 0, 0.5], ["Pd", "2d", "1/3", "2/3", 0.3305]]}}, "notes_on_the_results": {"notes": ["In a separate calculation of its elastic constants at 0 K, a strain lowered the structure's energy, so it came out mechanically unstable. These values are for it undistorted.", "The magnetic order is undecided, since the lowest states are too close to rank with confidence. DFT often gives a metal weak moments that the real one lacks, so this one's may not be real."]}, "run_times": {"relaxation_and_ground_state": ["The learned potential PET-OMat, first guess at the structure, which DFT may not use (12 atoms): 7 s on 4 vCPUs (Intel Xeon).", "r²SCAN single point, 8 runs (12 atoms): from 16 s (243 k-points, light settings) to 40 s (256 k-points, spin-polarised, light settings) on 4 vCPUs (Intel Xeon), summing to 3.8 min.", "r²SCAN single point, 10 runs (spin-polarised): from 9 s to 93 s (both of those: 24 atoms, 128 k-points, light settings) on 16 vCPUs, summing to 5.9 min.", "r²SCAN relaxation, 2 runs (12 atoms, 243 k-points, spin-polarised, 5 steps): 9 to 25 s each on 16 vCPUs.", "r²SCAN single point with band energies (12 atoms, 576 k-points, bands at 139 k-points, spin-polarised): 30 s on 16 vCPUs (Intel Xeon).", "Together these used 2.1 vCPU-hours."]}}